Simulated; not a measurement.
{"formula": "LaCuMgFeO6", "space_group": "Pc", "property": "magnetic ground state among collinear orders", "method": {"name": "r²SCAN+U (U = 2.5 eV on Fe)", "program": "dft", "known_error": "On oxides and halides with a U in our tests, it told rightly whether a magnet has a net moment or is an antiferromagnet in 158 of 184, missed measured ordered moments by 0.3 μB on average, and gave an order to 10 of 11 that really have none. Its competing phases and elements may have used one too. Put on one zero, their energies agreed within 0.13 meV per atom in nine of ten, but about one magnetic run in fifty ended in another state."}, "notes": ["The moments are spins alone, and a site's is that within a sphere whose radius is about 0.4 of its atom's shortest bond.", "A label such as O3 counts that element's sites, in the structure's order.", "r²SCAN binds monovalent Cu in oxides too weakly against divalent Cu and the metal, by about 0.1 eV for each Cu atom in our test against measurement. So it makes Cu₂O unstable against CuO and Cu, though the real one is stable.", "In our tests on oxides, the gap in r²SCAN with a U missed measured ones by 0.5 eV on average, and was about as often too wide as too narrow."], "caution": "Some of these results are doubtful; see the notes after them.", "values": {"magnetic_order": "antiferromagnetic", "kind_of_order_is_decided_in_this_method": true, "net_moment_μB_per_formula_unit": 0.0, "site_moments_μB": {"Fe": [3.29, -3.29], "O3": [0.03, -0.03], "O6": [0.06, -0.06]}, "list_of_orders": [{"order": "the ground state's order (spins opposed in all of the Fe–Fe pairs at 5.15 Å, none at 5.31 Å and all at 5.35 Å)", "energy_meV_per_magnetic_atom": -18.2}, {"order": "spins opposed in all of the Fe–Fe pairs at 5.15 Å, all at 5.31 Å and all at 5.35 Å", "energy_meV_per_magnetic_atom": -11.4}, {"order": "spins opposed in all of the Fe–Fe pairs at 5.15 Å, none at 5.31 Å and none at 5.35 Å", "energy_meV_per_magnetic_atom": -6.7}, {"order": "spins opposed in all of the Fe–Fe pairs at 5.15 Å, all at 5.31 Å and none at 5.35 Å", "energy_meV_per_magnetic_atom": -4.4}, {"order": "parallel spins", "energy_meV_per_magnetic_atom": 0}]}, "structure": {"cell": {"a": 5.151, "b": 5.313, "c": 9.404, "beta": 120.82}, "sites": [["La", "2a", 0, 0.2111, 0], ["Cu", "2a", 0.2471, 0.2445, 0.7509], ["Mg", "2a", 0.4349, 0.3065, 0.4888], ["Fe", "2a", 0.7262, 0.2595, 0.2488], ["O", "2a", 0.0447, 0.4784, 0.8111], ["O", "2a", 0.0997, 0.0441, 0.3033], ["O", "2a", 0.3968, 0.501, 0.1841], ["O", "2a", 0.4622, 0.0475, 0.6792], ["O", "2a", 0.5848, 0.2942, 0.028], ["O", "2a", 0.802, 0.2384, 0.4601]], "relaxed_in": "r²SCAN+U (U = 2.5 eV on Fe)", "starting_structure": "a calculated one from the Alexandria database"}, "ground_state": {"method": "r²SCAN+U", "program": "dft", "energy_above_hull_meV_per_atom": 128}, "notes_on_the_results": {"notes": ["By their coarse meshes of k-points, the list's energies can be several meV off.", "Spins are opposed in all of the Fe–Fe pairs at 5.15 Å and in none at 5.31 Å. The spins form alternating (1 0 −2) layers, 4.3 Å apart.", "This is the lowest state found from 11 collinear starts. The list's distances and energies, per Fe, are from rougher runs with fewer k-points, on the structure relaxed from parallel spins. With the full k-points, and relaxed only where that promised a gain, this state lies 17.9 meV per Fe below parallel spins. Relaxing this order promised next to no gain, so its structure is the one to which the parallel start relaxed. The list leaves out further states, from −3.8 up.", "The electrons with a U may settle in several states, and this is the lowest that a search found in this cell."]}}